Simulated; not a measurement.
{"formula": "V11CrB8", "space_group": "P2/m", "property": "relaxed structure and formation energy", "method": {"name": "r²SCAN", "program": "dft", "known_error": "On alloys and other crystals with few anions or none in our tests, it missed measured formation enthalpies by 0.05 eV per atom and volumes by 1.5% on average. Its competing phases and elements may have used any of our builds. Put on one zero, their energies agreed within 0.13 meV per atom in nine of ten, but about one magnetic run in fifty ended in another state."}, "notes": ["A learned potential took the relaxation's first steps, and DFT finished it. No distortion of lower symmetry was looked for, except any that an order of spins or orbitals brings, so the crystal may be unstable against one.", "The hull is built from a list of measured and predicted phases of these elements, in the same method. Most of those were relaxed by a learned potential and then loosely by DFT, which in a few left the potential's cell as it was.", "In our tests the cohesive energies of 22 transition metals missed by 0.4 eV per atom on average, and a compound carries its elements' errors in proportion.", "The states at the Fermi level are averaged over about 0.1 eV.", "A label such as V1 counts that element's sites, in the structure's order.", "The formation energy is relative to bcc V, antiferromagnetic bcc Cr and α-rhombohedral B.", "Our list of phases has no other structure of this formula, so none was compared.", "r²SCAN puts the magnetic metals Cr, Fe and Co too low in energy beside many of their compounds, so one that has been made can seem unstable, most of all where that element is among its competing phases. In our tests, the formation energies of CoSb, Co₂P, Zr₂Co, HfCo₂, FeGe, FeSi and Cr₃Si lay about 0.1 to 0.2 eV per atom above measured ones, but those of Pt's alloys with Cr or Fe (CrPt₃, FePt, FePt₃ and Fe₃Pt) lay about as far below."], "structure": {"cell": {"a": 5.681, "b": 2.999, "c": 11.361, "beta": 89.99}, "sites": [["V", "1a", 0, 0, 0], ["V", "2m", 0.5, 0, 0.2506], ["V", "2n", 0.1765, 0.5, 0.3413], ["V", "2n", 0.1788, 0.5, 0.8382], ["V", "2n", 0.3196, 0.5, 0.588], ["V", "2n", 0.3213, 0.5, 0.0895], ["Cr", "1c", 0, 0, 0.5], ["B", "2m", 0.1111, 0, 0.1954], ["B", "2m", 0.1109, 0, 0.6928], ["B", "2m", 0.3878, 0, 0.4446], ["B", "2m", 0.389, 0, 0.9443]], "relaxed_in": "r²SCAN", "before_relaxation": {"source": "a guess, made by putting other elements into another crystal's structure, and relaxing or resizing it with learned potentials", "space_group": "P2/m", "cell": {"a": 5.687, "b": 3, "c": 11.376, "beta": 90}, "sites": [["V", "1a", 0, 0, 0], ["V", "2m", 0.4996, 0, 0.2505], ["V", "2n", 0.1761, 0.5, 0.3416], ["V", "2n", 0.179, 0.5, 0.8382], ["V", "2n", 0.3192, 0.5, 0.5878], ["V", "2n", 0.3211, 0.5, 0.0898], ["Cr", "1c", 0, 0, 0.5], ["B", "2m", 0.1106, 0, 0.1956], ["B", "2m", 0.1117, 0, 0.693], ["B", "2m", 0.3882, 0, 0.4445], ["B", "2m", 0.3891, 0, 0.9444]]}}, "values": {"formation_energy_eV_per_atom": -0.778, "energy_above_hull_meV_per_atom": 3, "cohesive_energy_eV_per_atom": 6.0, "band_gap_eV": 0.0, "states_at_fermi_level_per_eV_per_atom": 0.24, "unenhanced_sommerfeld_coefficient_mJ_per_K2_per_mol_of_atoms": 0.58, "density_g_per_cm3": 6.0, "volume_Å3_per_atom": 9.68, "magnetic_order": "none", "dimensions_of_bonding": 3, "is_polar": false, "nearest_neighbours_Å": {"B–B": 1.79, "V–B": 2.25, "Cr–B": 2.28}, "neighbours": {"V1 and V2": "4 B at 2.29 to 2.31 Å and 10 V (8 at 2.57 to 2.59 and 2 at 3.00 Å)", "V3 and V5": "6 B at 2.25 to 2.27 Å, 2 Cr at 2.55 to 2.56 Å and 9 V at 2.58 to 3.00 Å", "V4 and V6": "6 B at 2.26 Å and 11 V at 2.57 to 3.00 Å", "Cr": "4 B (2 at 2.28 and 2 at 2.29 Å), 8 V (4 at 2.55 and 4 at 2.56 Å) and 2 Cr at 3.00 Å", "B1 and B4": "1 B at 1.79 Å and 8 V at 2.26 to 2.31 Å", "B2 and B3": "1 B at 1.79 Å, 7 V at 2.25 to 2.30 Å and 1 Cr at 2.28 to 2.29 Å"}, "lowest_mixture_of_other_formulas": [{"formula": "V3B2", "space_group": "P4/mbm", "share_of_atoms": 0.75, "formation_energy_eV_per_atom": -0.796, "structure_is_from": "the Materials Project"}, {"formula": "VB", "space_group": "Cmcm", "share_of_atoms": 0.2, "formation_energy_eV_per_atom": -0.917, "structure_is_from": "the Materials Project"}, {"formula": "Cr", "share_of_atoms": 0.05}], "energy_above_that_mixture_meV_per_atom": 3}, "notes_on_the_results": {"notes": ["The relaxed crystal is itself among the listed phases, one built by analogy with a form of V₁₁FeB₈.", "No lower state came from starting with parallel or opposed spins."]}, "run_times": {"relaxation_and_ground_state": ["The learned potential PET-OMat, first guess at the structure, which DFT may not use (20 atoms): 7 s on 4 vCPUs (AMD EPYC).", "r²SCAN single point (20 atoms, 48 k-points, spin-polarised): 29 s on 4 vCPUs (AMD EPYC).", "r²SCAN single point, 33 runs: from 9 s (20 atoms, 224 k-points, light settings) to 46 s (40 atoms, 108 k-points, spin-polarised, light settings) on 16 vCPUs (AMD EPYC), summing to 12 min.", "r²SCAN relaxation, 7 runs: from 18 s (20 atoms, 200 k-points, 5 steps) to 2.0 min (40 atoms, 90 k-points, spin-polarised, 7 steps) on 16 vCPUs (AMD EPYC), summing to 8.4 min.", "r²SCAN single point, 3 runs (20 atoms, spin-polarised, light settings): from 99 s (200 k-points) to 3.7 min (240 k-points) on 16 vCPUs (AMD EPYC), summing to 7.4 min.", "r²SCAN single point with band energies (20 atoms, 224 k-points, bands at 290 k-points): 16 s on 16 vCPUs (AMD EPYC).", "Together these used 7.4 vCPU-hours."]}}